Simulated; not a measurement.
{"formula": "C4H11NO4", "space_group": "Pca2_1", "property": "electric field gradients and quadrupole couplings", "method": {"name": "r²SCAN+rVV10", "program": "dft", "known_error": "In our tests on 74 crystals, 83 quadrupole couplings of various elements lay typically 10% from the measured ones, and within 25% four times in five, though small ones can be far off."}, "notes": ["The gradients are for atoms at rest. Vzz is the tensor's principal value of largest size. A coupling is the size of eQVzz/h, for the isotope's tabulated quadrupole moment Q (Stone, IAEA, INDC(NDS)-0833, 2021). A site's number counts its element's sites in the structure's order.", "Our tests had no ²H, and no ¹⁴N in a molecule. Where water or a CH₃, NH₃ or NH₄ group turns, a measured coupling is an average, and can be far smaller.", "The remaining notes are on the crystal's structure and ground state.", "In a crystal of molecules, the gap in r²SCAN+rVV10 was typically 35 to 45% narrower than by G₀W₀ in our tests."], "structure": {"cell": {"a": 10.162, "b": 5.463, "c": 11.269}, "sites": [["C", "4a", 0.0588, 0.0429, 0], ["C", "4a", 0.1395, 0.2241, 0.0722], ["C", "4a", 0.1509, 0.2912, 0.6766], ["C", "4a", 0.2255, 0.9181, 0.2133], ["H", "4a", 0.0189, 0.6881, 0.8821], ["H", "4a", 0.0657, 0.1957, 0.7123], ["H", "4a", 0.0825, 0.2998, 0.1456], ["H", "4a", 0.1226, 0.6334, 0.4245], ["H", "4a", 0.1205, 0.4191, 0.6078], ["H", "4a", 0.171, 0.3725, 0.0136], ["H", "4a", 0.1652, 0.7777, 0.1721], ["H", "4a", 0.1735, 0.0062, 0.2863], ["H", "4a", 0.1894, 0.0223, 0.5545], ["H", "4a", 0.2025, 0.3832, 0.7485], ["H", "4a", 0.1835, 0.8383, 0.746], ["O", "4a", 0.0305, 0.4157, 0.3239], ["O", "4a", 0.0583, 0.8954, 0.4773], ["O", "4a", 0.1135, 0.8485, 0.9683], ["O", "4a", 0.1488, 0.4744, 0.39], ["N", "4a", 0.2409, 0.1072, 0.623]], "relaxed_in": "r²SCAN+rVV10", "starting_structure": "a measured one from the Crystallography Open Database"}, "values": {"sites": {"C1": {"Vzz_1e21_V_per_m2": 3.78, "asymmetry": 0.2}, "C2": {"Vzz_1e21_V_per_m2": 3.81, "asymmetry": 0.21}, "C3": {"Vzz_1e21_V_per_m2": 4.0, "asymmetry": 0.12}, "C4": {"Vzz_1e21_V_per_m2": 4.02, "asymmetry": 0.08}, "H1": {"Vzz_1e21_V_per_m2": 2.56, "asymmetry": 0.29, "isotope": "2H", "quadrupole_coupling_size_MHz": 0.177, "highest_NQR_line_MHz": 0.146}, "H2": {"Vzz_1e21_V_per_m2": 2.79, "asymmetry": 0.07, "isotope": "2H", "quadrupole_coupling_size_MHz": 0.193, "highest_NQR_line_MHz": 0.148}, "H3": {"Vzz_1e21_V_per_m2": 2.52, "asymmetry": 0.08, "isotope": "2H", "quadrupole_coupling_size_MHz": 0.174, "highest_NQR_line_MHz": 0.134}, "H4": {"Vzz_1e21_V_per_m2": 3.04, "asymmetry": 0.24, "isotope": "2H", "quadrupole_coupling_size_MHz": 0.21, "highest_NQR_line_MHz": 0.17}, "H5": {"Vzz_1e21_V_per_m2": 2.73, "asymmetry": 0.07, "isotope": "2H", "quadrupole_coupling_size_MHz": 0.189, "highest_NQR_line_MHz": 0.145}, "H6": {"Vzz_1e21_V_per_m2": 2.62, "asymmetry": 0.09, "isotope": "2H", "quadrupole_coupling_size_MHz": 0.181, "highest_NQR_line_MHz": 0.14}, "H7": {"Vzz_1e21_V_per_m2": 2.78, "asymmetry": 0.05, "isotope": "2H", "quadrupole_coupling_size_MHz": 0.192, "highest_NQR_line_MHz": 0.147}, "H8": {"Vzz_1e21_V_per_m2": 2.64, "asymmetry": 0.07, "isotope": "2H", "quadrupole_coupling_size_MHz": 0.182, "highest_NQR_line_MHz": 0.14}, "H9": {"Vzz_1e21_V_per_m2": 2.37, "asymmetry": 0.03, "isotope": "2H", "quadrupole_coupling_size_MHz": 0.164, "highest_NQR_line_MHz": 0.124}, "H10": {"Vzz_1e21_V_per_m2": 2.6, "asymmetry": 0.08, "isotope": "2H", "quadrupole_coupling_size_MHz": 0.179, "highest_NQR_line_MHz": 0.138}, "H11": {"Vzz_1e21_V_per_m2": 2.79, "asymmetry": 0.09, "isotope": "2H", "quadrupole_coupling_size_MHz": 0.193, "highest_NQR_line_MHz": 0.149}, "O1": {"Vzz_1e21_V_per_m2": 28.7, "asymmetry": 0.67, "isotope": "17O", "quadrupole_coupling_size_MHz": 17.8, "highest_NQR_line_MHz": 4.96}, "O2": {"Vzz_1e21_V_per_m2": -13.2, "asymmetry": 0.59, "isotope": "17O", "quadrupole_coupling_size_MHz": 8.2, "highest_NQR_line_MHz": 2.32}, "O3": {"Vzz_1e21_V_per_m2": -12.2, "asymmetry": 0.46, "isotope": "17O", "quadrupole_coupling_size_MHz": 7.58, "highest_NQR_line_MHz": 2.19}, "O4": {"Vzz_1e21_V_per_m2": 28.0, "asymmetry": 0.74, "isotope": "17O", "quadrupole_coupling_size_MHz": 17.3, "highest_NQR_line_MHz": 4.78}, "N": {"Vzz_1e21_V_per_m2": -2.8, "asymmetry": 0.14, "Vzz_axis": "towards a neighbouring H", "isotope": "14N", "quadrupole_coupling_size_MHz": 1.38, "highest_NQR_line_MHz": 1.09}}}, "ground_state": {"method": "r²SCAN+rVV10", "program": "dft", "energy_above_hull_meV_per_atom": 275, "magnetic_order": "none"}, "notes_on_the_results": {"notes": ["Among the atoms of N, Vzz lies along 4 different directions.", "By Löwdin's projections, N's p orbital along the axis of Vzz holds 1.37 electrons, and the two across it 1.22 each on average. These counts move charge from anions to cations, so they compare only between sites with like neighbours, and to about 0.03 electron. In our tests an imbalance of under 0.2 electron followed the gradient poorly.", "The remaining notes are on the crystal's structure and ground state.", "Its volume ends 8% smaller than in the measured structure from which it began. The calculation leaves out thermal and zero-point expansion."]}, "run_times": {"this_property": ["r²SCAN+rVV10 single point with electric field gradients (80 atoms, 72 k-points): 32 s on 16 vCPUs (Intel Xeon).", "r²SCAN+rVV10 single point (80 atoms, 72 k-points): 91 s on 16 vCPUs (Intel Xeon).", "Together these used 33 vCPU-minutes."]}}